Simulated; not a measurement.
{"fragment": "CH3CH2I", "formula": "C2H5I", "face": "Mo(110)", "about": "Part of a network of reactions for the thermal atomic layer deposition of Mo on itself. The slab was cut from the crystal at rev-vdW-DF2's lattice (a = 3.149 Å), and is 6.7 Å thick, with its lowest 50% of atoms held. In rev-vdW-DF2's tests of this slab with Cl, CO and an adatom, a finer k-mesh than the energies' moved an energy of adsorption by up to 0.03 eV (1.5%), a wider cell (where the site was the same) by 0.02 eV (0.8%), and more held layers by 0.02 eV (0.9%), where the percentages are of those energies' mean size. ", "method": "Plane-wave PAW DFT. rev-vdW-DF2 made the structures and vibrations, from starts that learned potentials proposed, and r²SCAN+rVV10, optB88-vdW and RPBE are single points on those structures. optB88-vdW is close kin to rev-vdW-DF2, so their agreement shows little, and RPBE has no dispersion, so it binds large fragments too weakly. A star marks what is adsorbed. Each fragment is alone in its cell on a clean face, where a film that grows is crowded and rough. Energies are electronic, with no zero-point energy unless they say so. The slab is Mo64, with its lowest 32 atoms held, in a cell of 1.12 nm² by 25 Å, with a dipole correction. Its k-mesh is 2×2 shifted for structures and 3×3 for energies, which are extrapolated from a Gaussian smearing of 0.2 eV. Each energy had a search for lower electronic states. rev-vdW-DF2's also tested for a magnet, and the other methods have spin only where it found one. Free molecules and solids were relaxed in rev-vdW-DF2 too, in cells and meshes of their own, and each method has one cutoff for them and the slab. Atoms count as bonded within 1.22 times the sum of their covalent radii plus 0.1 Å, and hollows of different stacking aren't told apart. Wavenumbers are with the slab held still, so by the reduced mass the stretch of a bond to one of its atoms is too low, by up to about half where that atom is much the lighter.", "search": "The learned potential PET-MAD relaxed 112 starts, which were made by docking it at random sites. It then tried 64 changes to the lowest. Another learned potential relaxed 144 more starts. DFT relaxed 5 of the proposed structures.", "known_errors": ["Against 9 binding energies of H, O and small molecules on Ru, Rh and Ir, derived from measurements, the mean absolute error was 0.33 eV (29% of the mean size) in rev-vdW-DF2, 0.49 (43%) in r²SCAN+rVV10, 0.33 (29%) in optB88-vdW and 0.29 (25%) in RPBE. In rev-vdW-DF2, all of them were too strong. RPBE's error is mostly that of NH₃ and two alkanes, which it binds too weakly or not at all. In rev-vdW-DF2, 7 differences between them of over 0.2 eV (0.61 on average) were 25% off, and 100% had the right sign. So rev-vdW-DF2 missed our pass mark (0.2 eV and 25%, with differences under 50% off and 85% right in sign). Trends between faces are barely tested. No measured case had a halogen, a precursor or a large ligand, or was on Mo or a compound.", "A random 75 early fragments were searched again, about three times as hard and from another seed. In rev-vdW-DF2 that found a state over 0.1 eV lower (3% of a mean formation energy) in 6 of them, by at most 0.8 eV. The larger ones among them had had about 50 to 65 starts on PET-MAD, where later ones have 112."], "first_starts_that_became_something_else_on_PET-MAD": {"C2H4* + H* + I*": 9, "C2H2* + 3 H* + I*": 1, "C2H5* + I*": 1, "CH2CH* + 2 H* + I*": 1}, "adsorption_energy_eV": {"reaction": "CH3CH2I(g) → CH3CH2I*", "rev-vdW-DF2": -1.41, "r²SCAN+rVV10": -1.55, "optB88-vdW": -1.41, "RPBE": -0.56, "range": "0.99 eV, 80% of their mean size (0.14 eV without RPBE)", "signs": "agree"}, "formation_energy_eV": {"reaction": "2 CH4(g) + HI(g) → CH3CH2I* + 2 H2(g)", "rev-vdW-DF2": -0.18, "r²SCAN+rVV10": -0.17, "optB88-vdW": -0.21, "RPBE": 0.91, "range": "1.12 eV, 305% of their mean size (0.04 eV without RPBE)", "signs": "differ, but only by RPBE's"}, "desorption": {"about": "Whole, by detailed balance with an ideal gas, assuming that every collision sticks with no barrier, on 15 sites a nm². It may react sooner. The adsorbate's atoms vibrate harmonically on a rigid slab, with imaginary modes and those under 50 cm⁻¹ raised to that, which understates the entropy of what is loosely bound.", "°C": [200, 300, 400], "rev-vdW-DF2_zero_point_change_on_adsorbing_eV": -0.02, "free_energy_of_adsorption_at_10_Pa_eV": {"rev-vdW-DF2": [-0.21, 0.04, 0.27], "r²SCAN+rVV10": [-0.35, -0.11, 0.13], "optB88-vdW": [-0.21, 0.03, 0.27], "RPBE": [0.64, 0.89, 1.12]}, "log10_rate_constant_per_s": {"rev-vdW-DF2": [1.6, 4.1, 5.8], "r²SCAN+rVV10": [0.1, 2.8, 4.7], "optB88-vdW": [1.6, 4.1, 5.8], "RPBE": [10.7, 11.6, 12.2], "range": [10.6, 8.8, 7.5], "range_without_RPBE": [1.5, 1.3, 1.1]}}, "in_rev-vdW-DF2": {"bonded": "I to 2 Mo", "bonds_to_the_slab_Å": {"I8–Mo(s)": [2.81, 2.81]}, "own_bonds_Å": {"C1–H2": 1.1, "C1–H3": 1.1, "C1–H4": 1.1, "C1–C5": 1.5, "C5–H6": 1.1, "C5–H7": 1.1, "C5–I8": 2.3}, "bader_charge_e": -0.1, "bader_charges_e": {"C1": 0.03, "H2": 0.01, "H3": 0.02, "H4": 0.0, "C5": -0.14, "H6": 0.02, "H7": 0.03, "I8": -0.07}, "work_function_eV": {"clean": 4.84, "with_it": 4.03}, "d_band_centre_of_the_bonded_atoms_when_clean_eV": -0.21, "largest_move_of_a_slab_atom_Å": 0.09, "wavenumbers_cm-1": "25 42 58 70 105 118 213 238 357 696 884 918 1025 1113 1187 1351 1397 1417 1422 2889 2935 2952 3001 3040", "poses_and_their_eV_above_it_on_the_structures_mesh": [["I to 2 Mo", 0.0], ["I to 3 Mo", 0.01]], "structure_Å": "C1 0.00 0.00 3.86; H2 0.49 0.71 4.55; H3 0.04 -1.00 4.32; H4 0.60 -0.05 2.93; C5 -1.43 0.37 3.58; H6 -1.94 -0.29 2.86; H7 -2.05 0.56 4.46; I8 -1.53 2.38 2.47; Mo(s) -0.11 2.11 0.05; Mo(s) -2.95 2.18 0.05"}, "run_times": ["a search for a fragment's poses with the learned potential PET-MAD (72 atoms): 280 s on 16 vCPUs (AMD EPYC).", "relaxations with a learned potential, and not DFT (72 atoms): 8 s on one shared H100.", "rev-vdW-DF2 relaxation of a slab, 6 runs (64 to 72 atoms): 29 to 328 s each on 16 vCPUs (AMD EPYC).", "rev-vdW-DF2 single point on a slab, with a search for lower electronic states, 4 runs (64 to 72 atoms): 20 to 405 s each on 16 vCPUs (AMD EPYC).", "r²SCAN+rVV10 single point on a slab, with a search for lower electronic states, 2 runs (64 to 72 atoms): 166 to 225 s each on 16 vCPUs (AMD EPYC).", "optB88-vdW single point on a slab, with a search for lower electronic states, 2 runs (64 to 72 atoms): 41 to 70 s each on 16 vCPUs (AMD EPYC).", "RPBE single point on a slab, with a search for lower electronic states, 2 runs (64 to 72 atoms): 45 to 67 s each on 16 vCPUs (AMD EPYC).", "rev-vdW-DF2 force constants of an adsorbate by finite differences in the DFT code, 2 runs (72 atoms): 522 to 576 s each on 16 vCPUs (AMD EPYC)."]}